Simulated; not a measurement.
{"formula": "Cd2OSe", "space_group": "I-42d", "property": "point defect", "of": {"defect": "N on O's site"}, "method": {"name": "r²SCAN supercell at one k-point, searched from several starting structures in PBEsol, corrected for its size, and set against HSE06's band edges", "program": "VASP 6.6.1, with our DFT code for the band edges and the permittivity, and pydefect 0.10.1 for the correction", "known_error": "Twenty-four acceptors' levels were 0.26 eV from measured ones on average, and mostly too deep; formation energies were 0.5 eV off for Schottky and Frenkel pairs, nearly all in halides, and a like calculation of neutral oxygen vacancies was 0.8 eV off."}, "notes": ["Charges from +1 to −1 were calculated, in a supercell of 48 atoms whose images lie 10.4 Å apart. There, at one mean-value k-point, away from Γ, VASP relaxed eight defect structures with PBEsol, and then, with r²SCAN, the best at each charge that the defect held. A relaxation stops, often at its first step in the second functional, once it is predicted to gain under 4 meV more in the first or 8 meV in the second, and that gain is counted. One that runs out of steps may have up to 50 meV left. The size correction (after Kumagai and Oba) uses a static permittivity of 12.2 to 12.7 by axis, from our DFT code's perturbation theory with r²SCAN. That functional gives this crystal a direct gap of only 0.29 eV, so the permittivity is a rough one, from a coarse k-mesh that avoids the points of high symmetry.", "The remaining notes are on the crystal's structure and ground state.", "The gap of an oxide of Zn, Cd, In or tetravalent Sn in r²SCAN is often half the real one."], "caution": "Some of these results are doubtful; see the notes after them.", "values": {"host_band_gap_eV": 0.84, "stable_charges": [0, -1], "transition_levels": [{"charges": "0/-1", "above_valence_band_eV": 0.77, "below_conduction_band_eV": 0.07}], "formation_energy_with_fermi_level_at_valence_band_top_eV": {"+1": 3.06, "0": 2.95, "-1": 3.72}, "formation_energy_with_fermi_level_in_mid_gap_eV": 2.95, "growth_for_these_energies": {"favours_the_defect": "most", "chemical_potentials_from_elements_at_0_K_eV": {"N": -1.03, "O": -2.51}, "in_equilibrium_with": ["the phases into which the crystal would decompose, in its place", "elemental Cd", "N₂ gas at 1000 K and 1 bar", "solid CdO from the Materials Project"]}, "unpaired_electrons": {"0": 1, "-1": 0}}, "structure": {"cell": {"a": 5.609, "c": 10.962}, "sites": [["Cd", "8d", 0.1815, 0.25, 0.125], ["O", "4a", 0, 0, 0], ["Se", "4b", 0, 0, 0.5]], "relaxed_in": "r²SCAN", "starting_structure": "a calculated one from the Alexandria database"}, "ground_state": {"method": "r²SCAN", "program": "our DFT code", "energy_above_hull_meV_per_atom": 84, "magnetic_order": "none"}, "notes_on_the_results": {"notes": ["Aligned by the mean electrostatic potential, HSE06's valence-band top lies 0.36 eV below r²SCAN's, and its conduction-band bottom 0.19 eV above r²SCAN's, whose gap is 0.28 eV with the supercell's settings. Unless it is said below, a deep level stays put while those edges move, so its depth changes by that edge's shift.", "No positive state was found to be stable in the gap (though the crossing (+1/0) lies only 0.10 eV inside the valence band).", "At a charge of −1, it has 4 Cd at 2.14 Å, where O had 4 Cd at 2.21 Å. At a charge of 0, with one unpaired electron and 58% of the atoms' spin on one N, it has 4 Cd at 2.20 Å, where O had 4 Cd at 2.21 Å.", "These energies put the crystal 84 meV per atom above its competing phases of other formulas, so it is taken as level with them, which narrows the chemical potentials' range or fixes them.", "At a charge of +1 at least one starting structure didn't settle, or rearranged the whole cell, and is left out.", "N₂ and O₂ are taken as no richer than at 1000 K and 1 bar, and all else is at 0 K. No growth is in equilibrium with so unstable a crystal. Its own atoms' chemical potentials are on average 0.08 eV higher than those that are used, and one element's may be many times that, which would shift the formation energies, but not the levels.", "At a charge of +1, where it isn't stable, the last carriers may be the band's own, which only so small a cell holds near the defect. The level (0/−1) lies inside r²SCAN's own conduction band, and would leave the gap if it moved with that edge to HSE06's. The level (0/−1) lies so near the conduction-band bottom that the charge −1 may not be stable. Only the nearest neighbours are listed, so longer bonds may be left out."]}, "run_times": {"this_property": ["Our DFT code, r²SCAN single point (8 atoms, 75 k-points): 8 s on 4 vCPUs (Intel Xeon Platinum 8375C).", "Our DFT code, HSE06 single point (8 atoms, 5×5×5 k-mesh): 34 s on 16 vCPUs (AMD EPYC).", "Our DFT code, HSE06 single point with band energies (8 atoms, 5×5×5 k-mesh, bands at 3 k-points): 47 s on 16 vCPUs (AMD EPYC).", "Our DFT code, r²SCAN single point with band energies (8 atoms, 5×5×5 k-mesh, bands at 4 k-points): 7 s on 4 vCPUs (AMD EPYC).", "Our DFT code, r²SCAN DFPT permittivity and Born charges with their ground state (8 atoms, 75 k-points): 7.1 min on 4 vCPUs (Intel Xeon 6975P-C).", "Our DFT code, r²SCAN DFPT Γ-point phonons with their ground state (8 atoms, 75 k-points): 57 min on 4 vCPUs (Intel Xeon Platinum 8375C).", "pydefect, finite-size charge corrections, 14 runs: 2 s each on 4 vCPUs, summing to 28 s.", "Its runs, timed or not, include those on the perfect crystal, and any on an element, but not those behind its hull of competing phases."]}}